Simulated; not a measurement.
{"formula": "CoRh4Ga3", "space_group": "Pmmm", "property": "surface energy and work function", "of": {"face": "(0 1 1)", "terminations": ["RhGa, with RhGa at 0.92 Å and RhGa at 1.83 Å beneath it as cut", "CoRh, with RhGa at 0.97 Å beneath it as cut"]}, "method": {"name": "r²SCAN on a slab", "program": "dft", "known_error": "In our r²SCAN tests on four faces of Fe and Ni, work functions were 0.25 to 1.0 eV too low, and Fe's mean surface energy matched measurement; other magnets' are untested."}, "notes": ["The slab was started in the crystal's magnetic order, and no other was tried at the face.", "The surface stress is rough: in our test on one face of a metal, it went from 0.8 to 1.9 N/m with the mesh and the thickness.", "The moments are sizes, for each element's outermost atoms, however deep those lie. Each is within a sphere whose radius is about 0.4 of its atom's shortest bond, so a change in that bond at the face changes the value by that alone.", "The cut breaks 28.3 Rh–Ga (2.58 to 2.65 Å), 14.1 Co–Rh (2.58 to 2.63 Å), 14.1 Rh–Rh (2.95 to 3.02 Å), 7.1 Co–Ga (2.94 Å) and 7.1 Ga–Ga (3.04 Å) bonds per nm², for the two new faces together.", "The slab's two sides differ, so its energy and stress are their means, and any pair of numbers is in the order of the terminations.", "The slab is bare and stoichiometric. A learned potential (PET-OMat) chose its cut and starting positions, from which r²SCAN relaxed it, with its middle held. A reconstruction may have been missed, and no other thickness was tried.", "The remaining notes are on the crystal's structure and ground state.", "r²SCAN puts the magnetic metals Cr, Fe and Co too low in energy beside many of their compounds, so one that has been made can seem unstable, most of all where that element is among its competing phases.", "r²SCAN can give a metal moments that are too large, or that the real one lacks, and can choose the wrong order."], "structure": {"cell": {"a": 2.995, "b": 4.213, "c": 8.462}, "sites": [["Co", "1a", 0, 0, 0], ["Rh", "1f", 0.5, 0.5, 0], ["Rh", "1h", 0.5, 0.5, 0.5], ["Rh", "2s", 0.5, 0, 0.2557], ["Ga", "1c", 0, 0, 0.5], ["Ga", "2r", 0, 0.5, 0.2417]], "relaxed_in": "r²SCAN", "starting_structure": "a calculated one from the Alexandria database", "slab": {"atoms": 48, "thickness_A": 11.3, "surface_cell": {"a": 3.0, "b": 18.91, "gamma": 90.0}}}, "values": {"mean_surface_energy_J_per_m2": 2.11, "work_function_eV": [4.23, 4.19], "mean_tensile_surface_stress_averaged_over_directions_N_per_m": 1.6, "outer_atoms_move_out_from_slab_middle_A": [{"Rh": -0.17, "Ga": -0.15}, {"Rh": -0.2, "Co": -0.04}], "moment_within_spheres_of_topmost_atoms_μB": [{"Co": 2.2}, {"Co": 2.3}], "their_moment_within_spheres_in_the_crystal_μB": [{"Co": 2.17}, {"Co": 2.17}]}, "ground_state": {"method": "r²SCAN", "program": "dft", "energy_above_hull_meV_per_atom": 16, "magnetic_order": "antiferromagnetic"}, "notes_on_the_results": {"notes": ["Another cut of this face gives 2.13 J/m², as the mean of its two sides."]}, "run_times": {"this_property": ["The learned potential PET-OMat, first guess at the structure, which DFT may not use (16 atoms): 9 s on 4 vCPUs (AMD EPYC).", "The learned potential PET-OMat, screening and relaxations of candidate slabs, 3 runs (at most 96 atoms): from 26 s (1 face) to 2.0 min (12 faces) on 16 vCPUs, summing to 2.9 min.", "r²SCAN relaxation in a fixed cell, 4 runs (spin-polarised, cell with vacuum): from 3.2 min (32 atoms, 65 k-points, 4 steps) to 17 min (48 atoms, 26 k-points, 5 steps) on 16 vCPUs, summing to 29 min.", "r²SCAN single point, 7 runs (spin-polarised): from 45 s (16 atoms, 1,064 k-points) to 5.3 min (48 atoms, 57 k-points, cell with vacuum) on 16 vCPUs (AMD EPYC), summing to 17 min.", "Together these used 13 vCPU-hours.", "These runs were for 4 cuts of its faces together."]}}